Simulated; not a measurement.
{"material": "amorphous Nb₀.₉Sm₀.₁O₁.₇₅N₀.₄₄ on monolayer WSe₂", "family": "amorphous insulators on monolayer channels", "design": {"channel": "WSe2", "host": "Nb", "guest": "Sm", "share": 0.1, "nitrogen": 0.2}, "what": "one periodic stack of amorphous Nb₀.₉Sm₀.₁O₁.₇₅N₀.₄₄ and monolayer WSe₂, with two interfaces", "formula": "Nb34Sm4W12H8N18O68Se24", "method": "A stack is periodic, with one perfect trigonal prismatic sheet of 12 formula units between the two faces of a film of the insulator. The film was melted and quenched alone by the learned potential PET-MAD, with every mass set to 25 u, and four hydrogens on each face, which extra anions balance (two H₂O in an oxide). Restraints kept it within 21 Å, the anions apart, and each hydrogen on an anion near its face. That potential, with D3's dispersion, laid the sheet on the film and set the stack's height. Then r²SCAN+rVV10 relaxed its atoms for up to about eight steps at Γ, and r²SCAN at one other k-point lined up the sheet and the film's middle by the potentials at their atoms. The insulator's edges are medians over 5 cells of the glass alone, which PET-MAD quenched and r²SCAN relaxed. They are from PBE0 with 1/ε∞ of exact exchange, in one snapshot of PET-MAD's zero-point and 300 K vibrations. The sheet is cut from the 2H crystal, as r²SCAN+rVV10 relaxes that. Its edges are the free sheet's in HSE06, each moved as spin–orbit coupling moves r²SCAN's. The code is our DFT code, but for the crystal, the spin–orbit shifts and the glass's ε∞, which are VASP's.", "check_against_measurements": {"summary": "This method failed its check, against 20 barriers for holes by photoemission on MoS₂ and WS₂ of one or more layers. A change of insulator was 1.31 eV off (root mean square), where 0.5 was allowed and predicting no change gives 1.28. The values were 1.0 eV off, and the worst, one each of TiO₂ and ZnO, 2.5 eV. Three changes of channel on silica were 0.95 eV off, against 0.57. Six conduction edges by internal photoemission were from 0.4 eV too low to 1.4 eV too high. These figures are from before hydrogen was tethered to the anions in the melt. The channel's gap, which the barrier for electrons subtracts, is unchecked, as are the density, the permittivity and the bonds.", "properties": {}}, "known_limit": "Where our DFT code holds a lanthanide's 4f shell in the core, it uses pslibrary's PAW files with an added f projector. That projector was set by agreement with VASP, so a repeat in VASP isn't wholly independent.", "caveats": ["The barriers rest on the dipoles of the film's faces, which the potential and the assumed amount of hydrogen set, and the standard errors leave that out. The potential feels no long-range field, and nothing keeps a film unpolarised. So a stack's barriers are for the film's middle, between faces whose own can differ by 2 eV. An insulator that is grown on a sheet may meet it quite differently, and its screening of the sheet's gap isn't included.", "A stack has a gap if r²SCAN gives it over 0.3 eV at its one k-point. The others are averaged in, and the mean is unsound if they are the majority.", "The learned potential treated Sm as Y. DFT has Sm with its 4f shell in the core, so the edges leave out any 4f levels.", "By our own rule, a cell is partly crystallised if its cations' strongest Bragg peak is over half a perfect crystal's. Glassy ones have 0.15 to 0.4 of it, and some lie between.", "The hybrid's gaps of these glasses can miss those of real films by about 2 eV either way. Silica's is 9.9 eV against a measured 8.9 (Afanas'ev and Stesmans, 2000).", "The quick quench leaves defects in some films, such as molecules of water, or silicon with under four anions."], "this_stack": {"electron_barrier_ev": -0.344, "hole_barrier_ev": 2.517, "r2scan_gap_at_one_k_point_ev": 1.309}, "mean_of_all_stacks": {"electron_barrier_ev": -0.535, "hole_barrier_ev": 2.703, "percent_with_a_gap": 93.75}, "partly_crystallised": false, "strongest_bragg_peak_of_the_cations": 0.203, "closest_pair_across_without_hydrogen": {"atoms": "Se–O", "angstrom": 2.98}, "hydrogens_on_no_anion": 0, "oxygens_with_two_or_more_hydrogens": 1, "quench_ps": 14.4, "structure_from_learned_potential": {"lattice_angstrom": [[11.424, 0.0, 0.0], [-5.712, 9.894, 0.0], [0.0, 0.0, 25.394]], "sites_fractional": [["W", 0.1565, 0.6611, 0.0696], ["Se", 0.8229, 0.327, 0.0036], ["Se", 0.8223, 0.3281, 0.1346], ["W", 0.3226, 0.9944, 0.0696], ["Se", 0.9902, 0.662, 0.0038], ["Se", 0.9897, 0.6604, 0.1346], ["W", 0.156, 0.1611, 0.0698], ["Se", 0.8235, 0.8286, 0.006], ["Se", 0.8224, 0.8275, 0.1351], ["W", 0.3222, 0.4938, 0.0696], ["Se", 0.9892, 0.1608, 0.0043], ["Se", 0.9895, 0.1614, 0.136], ["W", 0.4894, 0.8277, 0.0697], ["Se", 0.1548, 0.4937, 0.0047], ["Se", 0.1561, 0.4943, 0.1353], ["W", 0.4869, 0.325, 0.0688], ["Se", 0.1558, 0.9942, 0.0041], ["Se", 0.1563, 0.9947, 0.1355], ["W", 0.655, 0.6609, 0.0695], ["Se", 0.3215, 0.3274, 0.0035], ["Se", 0.3225, 0.3274, 0.1351], ["W", 0.8226, 0.9955, 0.0703], ["Se", 0.4891, 0.6607, 0.0041], ["Se", 0.4889, 0.6607, 0.1351], ["W", 0.6559, 0.1608, 0.0695], ["Se", 0.323, 0.8276, 0.0041], ["Se", 0.3229, 0.8279, 0.1352], ["W", 0.8235, 0.4939, 0.0686], ["Se", 0.4892, 0.1598, 0.0036], ["Se", 0.4894, 0.1607, 0.1351], ["W", 0.9906, 0.8282, 0.07], ["Se", 0.6557, 0.4941, 0.0039], ["Se", 0.6535, 0.4912, 0.1328], ["W", 0.9889, 0.3274, 0.0698], ["Se", 0.6565, 0.9941, 0.0041], ["Se", 0.6554, 0.9948, 0.1354], ["Sm", 0.8608, 0.4403, 0.3527], ["O", 0.5517, 0.539, 0.8834], ["O", 0.6944, 0.7054, 0.5032], ["O", 0.997, 0.58, 0.2835], ["O", 0.5839, 0.9254, 0.3111], ["N", 0.6046, 0.9677, 0.7658], ["N", 0.4513, 0.0894, 0.2942], ["O", 0.277, 0.5075, 0.8941], ["O", 0.6372, 0.5037, 0.45], ["O", 0.2032, 0.1309, 0.5415], ["O", 0.4667, 0.2607, 0.718], ["O", 0.7802, 0.08, 0.3952], ["N", 0.912, 0.0124, 0.3226], ["N", 0.1461, 0.2744, 0.6025], ["O", 0.7048, 0.8005, 0.4018], ["Nb", 0.2594, 0.6058, 0.7236], ["N", 0.1072, 0.1577, 0.4076], ["N", 0.3764, 0.395, 0.651], ["Nb", 0.4041, 0.3898, 0.74], ["O", 0.0251, 0.1685, 0.4983], ["Nb", 0.5612, 0.7901, 0.7395], ["O", 0.7157, 0.4094, 0.291], ["O", 0.2118, 0.5152, 0.6547], ["O", 0.3002, 0.6294, 0.5629], ["Nb", 0.7996, 0.7068, 0.4205], ["Nb", 0.9679, 0.5786, 0.6611], ["Nb", 0.2252, 0.2319, 0.4742], ["O", 0.0777, 0.5935, 0.7251], ["N", 0.9994, 0.4716, 0.8406], ["Sm", 0.1354, 0.7817, 0.452], ["Sm", 0.4193, 0.988, 0.6868], ["Nb", 0.6914, 0.1424, 0.4443], ["N", 0.7329, 0.2865, 0.765], ["O", 0.803, 0.6405, 0.2345], ["O", 0.508, 0.966, 0.4035], ["Nb", 0.8292, 0.6952, 0.5445], ["O", 0.5879, 0.7168, 0.8029], ["O", 0.4498, 0.6591, 0.4796], ["Nb", 0.7435, 0.1288, 0.7415], ["Nb", 0.6866, 0.64, 0.8334], ["N", 0.8965, 0.6892, 0.6203], ["Nb", 0.0648, 0.019, 0.3497], ["O", 0.7323, 0.1947, 0.2452], ["O", 0.2095, 0.2077, 0.7138], ["N", 0.81, 0.7919, 0.8774], ["O", 0.7012, 0.5147, 0.5624], ["Nb", 0.2886, 0.4608, 0.6022], ["N", 0.3931, 0.7796, 0.7041], ["O", 0.427, 0.2253, 0.6122], ["Nb", 0.1533, 0.4582, 0.8336], ["O", 0.0578, 0.7455, 0.8093], ["O", 0.6802, 0.7372, 0.2978], ["O", 0.2739, 0.9607, 0.7491], ["O", 0.6864, 0.2974, 0.4053], ["O", 0.4938, 0.5431, 0.5746], ["O", 0.4768, 0.3382, 0.5195], ["Nb", 0.4235, 0.9396, 0.3301], ["O", 0.1407, 0.7265, 0.6323], ["Nb", 0.7511, 0.2296, 0.6147], ["N", 0.35, 0.8734, 0.5007], ["Nb", 0.9761, 0.226, 0.4099], ["Nb", 0.0897, 0.2029, 0.7775], ["O", 0.5428, 0.1639, 0.4758], ["N", 0.8429, 0.5501, 0.7203], ["Nb", 0.5232, 0.3044, 0.4404], ["O", 0.1435, 0.8533, 0.5498], ["O", 0.2893, 0.6889, 0.4257], ["O", 0.9297, 0.8945, 0.561], ["O", 0.2804, 0.4192, 0.5192], ["O", 0.1169, 0.6141, 0.5055], ["Nb", 0.4681, 0.8432, 0.4618], ["O", 0.8246, 0.7439, 0.7733], ["O", 0.8645, 0.2607, 0.465], ["Nb", 0.4045, 0.2322, 0.3021], ["N", 0.2218, 0.144, 0.3068], ["O", 0.0466, 0.0428, 0.6341], ["O", 0.3874, 0.3928, 0.4413], ["Nb", 0.6632, 0.3761, 0.7265], ["Nb", 0.5549, 0.4201, 0.6136], ["O", 0.9093, 0.6777, 0.4831], ["Nb", 0.7229, 0.891, 0.3353], ["O", 0.4934, 0.426, 0.2756], ["O", 0.6352, 0.9829, 0.4895], ["Nb", 0.246, 0.1915, 0.6418], ["O", 0.2677, 0.6282, 0.7999], ["O", 0.9794, 0.8557, 0.4084], ["N", 0.0079, 0.8429, 0.6969], ["O", 0.674, 0.3473, 0.6497], ["O", 0.252, 0.8894, 0.3747], ["Nb", 0.0603, 0.8808, 0.6178], ["O", 0.8593, 0.1452, 0.587], ["O", 0.9206, 0.4193, 0.6266], ["Nb", 0.6785, 0.5508, 0.2915], ["Nb", 0.2318, 0.5548, 0.4797], ["O", 0.0698, 0.2558, 0.8441], ["O", 0.4133, 0.565, 0.7314], ["O", 0.076, 0.0311, 0.7969], ["Nb", 0.9373, 0.5609, 0.7963], ["O", 0.3996, 0.9223, 0.602], ["O", 0.2868, 0.7887, 0.2906], ["O", 0.6245, 0.1841, 0.5669], ["O", 0.6367, 0.5432, 0.6692], ["O", 0.0532, 0.8578, 0.3055], ["O", 0.4651, 0.286, 0.3703], ["O", 0.3226, 0.1436, 0.455], ["O", 0.5861, 0.4755, 0.7711], ["O", 0.9713, 0.323, 0.3553], ["O", 0.7914, 0.5398, 0.8346], ["O", 0.2439, 0.0096, 0.643], ["O", 0.0363, 0.6368, 0.3843], ["Nb", 0.2606, 0.7733, 0.571], ["N", 0.6678, 0.1098, 0.6714], ["Nb", 0.0987, 0.8954, 0.7639], ["O", 0.9168, 0.1347, 0.7472], ["Nb", 0.997, 0.1126, 0.5683], ["O", 0.1393, 0.3928, 0.7583], ["Nb", 0.8011, 0.7186, 0.7006], ["Nb", 0.5065, 0.5239, 0.4988], ["O", 0.3053, 0.3252, 0.7992], ["N", 0.7714, 0.6027, 0.3612], ["N", 0.6999, 0.8093, 0.6936], ["O", 0.1257, 0.4008, 0.4413], ["Nb", 0.1196, 0.7496, 0.3243], ["Sm", 0.3916, 0.0967, 0.5405], ["H", 0.9451, 0.5879, 0.2549], ["H", 0.7846, 0.5854, 0.2032], ["H", 0.7241, 0.2727, 0.2542], ["H", 0.6495, 0.121, 0.2593], ["H", 0.7958, 0.8058, 0.9157], ["H", 0.8925, 0.8734, 0.8623], ["H", 0.4562, 0.5116, 0.8858], ["H", 0.322, 0.6008, 0.9048]]}, "structure_after_r2scan": {"lattice_angstrom": [[11.424, 0.0, 0.0], [-5.712, 9.894, 0.0], [0.0, 0.0, 25.394]], "sites_fractional": [["W", 0.1344, 0.6903, 0.0764], ["Se", 0.7991, 0.3566, 0.0107], ["Se", 0.7999, 0.3581, 0.1425], ["W", 0.2989, 0.0232, 0.0769], ["Se", 0.9666, 0.6906, 0.0109], ["Se", 0.9679, 0.6905, 0.1411], ["W", 0.1321, 0.19, 0.0767], ["Se", 0.7994, 0.8579, 0.0114], ["Se", 0.799, 0.8579, 0.1424], ["W", 0.2996, 0.5231, 0.0766], ["Se", 0.966, 0.1907, 0.0108], ["Se", 0.966, 0.1908, 0.1429], ["W", 0.466, 0.8571, 0.077], ["Se", 0.133, 0.5234, 0.0107], ["Se", 0.1336, 0.5234, 0.1425], ["W", 0.4645, 0.3556, 0.076], ["Se", 0.1326, 0.0237, 0.0109], ["Se", 0.1324, 0.0237, 0.1429], ["W", 0.6324, 0.6901, 0.0765], ["Se", 0.2982, 0.3558, 0.0105], ["Se", 0.2989, 0.3562, 0.1424], ["W", 0.7996, 0.0248, 0.0768], ["Se", 0.466, 0.6906, 0.0109], ["Se", 0.4663, 0.6899, 0.1427], ["W", 0.6327, 0.1909, 0.077], ["Se", 0.3001, 0.8574, 0.0109], ["Se", 0.2998, 0.8572, 0.1428], ["W", 0.7986, 0.5229, 0.0762], ["Se", 0.4657, 0.1893, 0.0108], ["Se", 0.465, 0.1906, 0.1428], ["W", 0.9661, 0.8579, 0.0768], ["Se", 0.6321, 0.523, 0.0104], ["Se", 0.6295, 0.5208, 0.1412], ["W", 0.966, 0.3571, 0.0767], ["Se", 0.6325, 0.0243, 0.0112], ["Se", 0.6327, 0.0239, 0.1428], ["Sm", 0.8529, 0.4242, 0.3369], ["O", 0.5631, 0.5298, 0.8803], ["O", 0.6991, 0.6998, 0.499], ["O", 0.0151, 0.5768, 0.2724], ["O", 0.6056, 0.9535, 0.3037], ["N", 0.6209, 0.9719, 0.7638], ["N", 0.4517, 0.093, 0.2898], ["O", 0.2962, 0.4941, 0.8949], ["O", 0.6417, 0.492, 0.4467], ["O", 0.1965, 0.1201, 0.5333], ["O", 0.4842, 0.2496, 0.7144], ["O", 0.7852, 0.0769, 0.3894], ["N", 0.9032, 0.9875, 0.314], ["N", 0.1522, 0.2617, 0.6022], ["O", 0.7047, 0.7982, 0.4014], ["Nb", 0.2628, 0.5905, 0.7263], ["N", 0.0981, 0.1416, 0.4041], ["N", 0.3827, 0.3856, 0.6533], ["Nb", 0.4173, 0.3815, 0.7396], ["O", 0.0222, 0.165, 0.4963], ["Nb", 0.5702, 0.7846, 0.7426], ["O", 0.7246, 0.4381, 0.2729], ["O", 0.2238, 0.5059, 0.6559], ["O", 0.3044, 0.6159, 0.5627], ["Nb", 0.7985, 0.7009, 0.4157], ["Nb", 0.971, 0.5662, 0.6574], ["Nb", 0.2228, 0.2263, 0.4684], ["O", 0.074, 0.5623, 0.7222], ["N", 0.0113, 0.4548, 0.8449], ["Sm", 0.1404, 0.7671, 0.4458], ["Sm", 0.4328, 0.9826, 0.6893], ["Nb", 0.6891, 0.1328, 0.4385], ["N", 0.7748, 0.3038, 0.7656], ["O", 0.7836, 0.6819, 0.2349], ["O", 0.5118, 0.9473, 0.3983], ["Nb", 0.8343, 0.6904, 0.5396], ["O", 0.605, 0.7127, 0.8037], ["O", 0.4554, 0.6468, 0.4791], ["Nb", 0.765, 0.1325, 0.741], ["Nb", 0.7025, 0.629, 0.8329], ["N", 0.9, 0.6773, 0.6153], ["Nb", 0.0578, 0.0037, 0.3444], ["O", 0.7609, 0.231, 0.2741], ["O", 0.2189, 0.1908, 0.7149], ["N", 0.8265, 0.773, 0.8797], ["O", 0.6903, 0.5107, 0.5555], ["Nb", 0.2945, 0.4489, 0.6025], ["N", 0.3987, 0.7652, 0.7079], ["O", 0.4282, 0.221, 0.6098], ["Nb", 0.167, 0.4458, 0.837], ["O", 0.0556, 0.7135, 0.8012], ["O", 0.6419, 0.727, 0.3007], ["O", 0.2716, 0.9447, 0.7498], ["O", 0.6793, 0.282, 0.397], ["O", 0.493, 0.5313, 0.5749], ["O", 0.4796, 0.324, 0.5151], ["Nb", 0.4325, 0.9421, 0.3228], ["O", 0.1445, 0.7147, 0.6309], ["Nb", 0.7645, 0.2253, 0.6101], ["N", 0.3591, 0.8575, 0.4997], ["Nb", 0.9778, 0.2216, 0.4079], ["Nb", 0.1035, 0.1873, 0.7812], ["O", 0.5406, 0.1517, 0.4697], ["N", 0.846, 0.5432, 0.7159], ["Nb", 0.522, 0.2944, 0.4335], ["O", 0.1555, 0.849, 0.5493], ["O", 0.2933, 0.6743, 0.4241], ["O", 0.935, 0.8864, 0.5572], ["O", 0.2877, 0.4079, 0.5188], ["O", 0.1227, 0.5992, 0.5046], ["Nb", 0.4769, 0.8298, 0.4587], ["O", 0.8357, 0.7363, 0.7722], ["O", 0.8603, 0.2545, 0.4609], ["Nb", 0.3946, 0.2281, 0.2964], ["N", 0.2106, 0.1343, 0.3027], ["O", 0.0526, 0.0301, 0.6313], ["O", 0.3934, 0.3878, 0.4389], ["Nb", 0.6785, 0.3655, 0.7224], ["Nb", 0.5623, 0.4149, 0.6137], ["O", 0.9117, 0.6693, 0.4789], ["Nb", 0.718, 0.8901, 0.3343], ["O", 0.4802, 0.4173, 0.272], ["O", 0.641, 0.9777, 0.4847], ["Nb", 0.25, 0.1799, 0.6433], ["O", 0.2711, 0.6167, 0.8018], ["O", 0.9822, 0.8446, 0.403], ["N", 0.0131, 0.83, 0.6943], ["O", 0.6912, 0.3567, 0.6422], ["O", 0.2615, 0.8775, 0.3684], ["Nb", 0.0662, 0.8695, 0.6157], ["O", 0.8649, 0.1344, 0.5864], ["O", 0.9326, 0.4113, 0.6204], ["Nb", 0.6645, 0.5576, 0.2865], ["Nb", 0.2404, 0.5435, 0.4793], ["O", 0.0866, 0.2422, 0.8468], ["O", 0.4228, 0.5529, 0.7351], ["O", 0.0777, 0.0107, 0.7984], ["Nb", 0.9359, 0.5199, 0.7947], ["O", 0.4072, 0.9074, 0.6028], ["O", 0.3041, 0.7924, 0.2824], ["O", 0.6314, 0.1758, 0.5647], ["O", 0.6396, 0.5374, 0.6689], ["O", 0.0626, 0.85, 0.3014], ["O", 0.4595, 0.2806, 0.3647], ["O", 0.322, 0.1381, 0.4486], ["O", 0.6002, 0.4622, 0.7682], ["O", 0.9855, 0.3232, 0.3536], ["O", 0.8015, 0.5251, 0.8326], ["O", 0.2505, 0.0002, 0.6414], ["O", 0.0414, 0.6264, 0.3738], ["Nb", 0.2698, 0.7631, 0.5698], ["N", 0.6848, 0.1303, 0.6735], ["Nb", 0.095, 0.8711, 0.764], ["O", 0.9325, 0.1311, 0.7475], ["Nb", 0.0046, 0.1025, 0.5646], ["O", 0.158, 0.3813, 0.762], ["Nb", 0.808, 0.7103, 0.6994], ["Nb", 0.5158, 0.509, 0.4991], ["O", 0.3197, 0.306, 0.7987], ["N", 0.7625, 0.5991, 0.3556], ["N", 0.7017, 0.7978, 0.6945], ["O", 0.1395, 0.384, 0.4413], ["Nb", 0.1313, 0.7419, 0.3161], ["Sm", 0.3901, 0.085, 0.5369], ["H", 0.9821, 0.5781, 0.2375], ["H", 0.8315, 0.648, 0.2141], ["H", 0.7003, 0.2514, 0.2545], ["H", 0.7113, 0.1328, 0.2781], ["H", 0.8059, 0.785, 0.9176], ["H", 0.9154, 0.853, 0.868], ["H", 0.4695, 0.5077, 0.8861], ["H", 0.3189, 0.5713, 0.9172]]}, "definitions": "The barrier for holes is the channel's valence edge less the insulator's, and that for electrons is the insulator's conduction edge less the channel's. By our own rule, the glass's valence edge passes over one filled level for every 20 anions, which in oxides usually puts it 0.2 to 0.7 eV under the highest, and with nitrogen can put it further. Its conduction edge passes over up to as many empty levels that are spread over fewer than ten atoms.", "run_times": ["r²SCAN and HSE06 on the channel in our DFT code, 2 runs (3 to 12 atoms): 24 to 45 s each on 16 vCPUs (AMD EPYC, Intel Xeon).", "melt, quench and vibrations of the glass with PET-MAD, 6 runs (102 atoms): 1,970 to 2,601 s each on 4 vCPUs (AMD EPYC).", "r²SCAN relaxation of the glass in our DFT code, 5 runs (102 atoms): 301 to 576 s each on 16 vCPUs (AMD EPYC).", "levels of the glass in our DFT code, once with HSE06 and twice with dielectric-dependent PBE0, 5 runs (102 atoms): 281 to 441 s each on 16 vCPUs (AMD EPYC, Intel Xeon).", "r²SCAN relaxation of the glass in our DFT code, with no result: 318 s on 16 vCPUs (AMD EPYC).", "melt and quench of the film with PET-MAD, 16 runs (132 atoms): 1,771 to 2,637 s each on 4 vCPUs (AMD EPYC).", "relaxation of the sheet on the film with PET-MAD and D3, 16 runs (168 atoms): 226 to 807 s each on 4 vCPUs (AMD EPYC, Intel Xeon).", "r²SCAN+rVV10 relaxation of the stack in our DFT code, 16 runs (168 atoms): 99 to 246 s each on 16 vCPUs (AMD EPYC, Intel Xeon)."]}